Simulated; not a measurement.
{"formula": "CaCF", "space_group": "C2/m", "property": "refractive index and optical absorption", "method": {"name": "r²SCAN by independent particles, moved to HSE06's gap, without excitons, local fields, phonons or spin–orbit coupling", "program": "dft", "known_error": "In our tests on 54 crystals with direct gaps over 1.2 eV, it missed the refractive index measured below the gap by 3% on average, while Abbe numbers were about a quarter too high, and absorption near the edge was often only half the measured."}, "notes": ["Local fields, which are strong in a molecule or a molecular ion, would lower the index most along its bonds, and can halve the birefringence.", "The onsets rest on HSE06's gap, which is too narrow in such halides, and leave out excitons, which lower a real edge and so take back part of that error. In our tests on five, that gap lay from 1.5 eV under the measured edge of absorption to 0.3 above it.", "Coordinates of k are in the reciprocal axes of the conventional cell.", "The remaining notes are on the crystal's structure and ground state.", "The gap in r²SCAN is typically 20 to 30% too narrow, by our tests."], "structure": {"cell": {"a": 6.716, "b": 3.851, "c": 6.878, "beta": 95.93}, "sites": [["Ca", "4i", 0.1462, 0, 0.2696], ["C", "4i", 0.448, 0, 0.07], ["F", "4i", 0.179, 0, 0.6126]], "relaxed_in": "r²SCAN", "starting_structure": "a calculated one from the Alexandria database"}, "values": {"refractive_index_at_long_wavelengths": 1.72, "electronic_permittivity": 2.95, "refractive_index_at_589_nm": 1.75, "refractive_index_at_589_nm_by_polarisation": {"at 45° from a": 1.67, "along b": 1.68, "at 39° from c": 1.88}, "birefringence_at_long_wavelengths": 0.188, "birefringence_at_589_nm": 0.21, "abbe_number": 35, "onset_of_direct_absorption_at_1_per_μm_eV": 5.31, "onset_above_band_gap_eV": 0.25, "onset_of_direct_absorption_at_10_per_μm_eV": 5.53, "direct_absorption_at_589_nm_per_μm": 0, "efficiency_of_an_ideal_solar_cell_0.5_μm_thick_by_direct_absorption_percent": 0.0}, "ground_state": {"method": "r²SCAN", "program": "dft", "energy_above_hull_meV_per_atom": 63, "magnetic_order": "none"}, "notes_on_the_results": {"notes": ["Every transition is moved up by 0.99 eV, which makes the least direct gap 5.21 eV, as in HSE06. The band gap in HSE06 is 5.07 eV, and without phonons nothing is absorbed between the two.", "The transition across r²SCAN's least direct gap, at the zone-boundary point k = (0.5, 0.5, 0), is forbidden or nearly so: its Kane energy 2|p|²/m is under 0.01 eV. The first transition at that point whose mean Kane energy is 1 eV or more lies 0.36 eV higher.", "Some polarisation reaches 1 per μm at 5.27 eV, and at 5.99 eV all of them do, a spread of 0.72 eV. The first polarisation lies at 11° from a and the last at 34° from c, 73° apart.", "Up to 12 eV, the mean ε₂, smoothed by 0.1 eV, has peaks of 3.0 at 5.9 eV, 4.1 at 8.3 eV, 4.1 at 9.0 eV and 2.5 at 11.6 eV."]}, "run_times": {"this_property": ["HSE06 single point with band energies (6 atoms, 64 k-points, bands at 4 k-points): 7 s on 16 vCPUs (AMD EPYC).", "r²SCAN single point with independent-particle optics (6 atoms, 180 k-points, 90-point k-mesh for the optics, 51 bands, k·p interpolation between the k-points): 19 s on 4 vCPUs (AMD EPYC).", "r²SCAN single point with independent-particle optics (6 atoms, 180 k-points, 1 k-point for the optics, 22 empty bands): 7 s on 4 vCPUs (AMD EPYC).", "Together these used 3.6 vCPU-minutes."]}}